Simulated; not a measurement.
{"compound": "Mn(C5H5)(C3H4)(CO)2", "formula": "C10H9MnO2", "g_per_mol": 216.1, "ligands_with_charges_guessed_from_their_bond_lengths": {"C5H5": "c1cc[cH-]c1, bound by 5 C", "C3H4": "C=C=C, bound by 2 C", "CO": "[C-]#[O+], bound by 1 C"}, "crystal": "The start is a measured structure (at 113 K, Lentz and Willemsen, 1999, doi:10.1021/om9904798; COD 4077819). As it's used here, it's in P2_1/c and is made of molecules, with 8 C10H9MnO2 in a primitive cell.", "method": "Plane-wave PAW DFT in VASP 6.6.1, at 520 eV, without spin–orbit coupling. rev-vdW-DF2 relaxed the crystal, with its cell and in its starting symmetry unless a mode at Γ proved clearly unstable, and the free molecule. r²SCAN-D4, r²SCAN+rVV10 and, in all but the dearest crystals, PBE0-D4 are single points on those structures. The compound is taken to stay this crystal and to evaporate whole: melting, other crystal forms, the loss of a ligand and decomposition weren't calculated, so a value doesn't show that it can be sublimed. Each molecule is in a cube that keeps it over 9 Å from its images, with a dipole correction. The crystal's k-mesh is 2×2×1 for its energies, in a primitive cell of 7.3×10.4×23.7 Å, and repeats over at least 10.5 Å for its relaxation. PBE0's exact exchange is cut off at 7 Å in both phases. No larger or smaller molecule was tried in the vapour. Its vibrations weren't calculated, so it has no vapour pressure, and the crystal's stability is untested.", "known_errors": ["In a check against measurements, rev-vdW-DF2 met our marks for enthalpies and temperatures, but missed our mark for changes between like compounds. They're mostly halides, carbonyls, cyclopentadienyls and β-diketonates, with no amide or alkoxide. Some vibrations, single points and gases' shapes were redone after its first scores.", "On 69 measured crystals the enthalpy's mean error was 13% in rev-vdW-DF2, 13% in r²SCAN-D4, 19% in r²SCAN+rVV10 and 11% in PBE0-D4, with biases of +8%, +3%, +17% and +3%. Part of that is the measurements', as two of one compound differ by 13% on average, in the 39 that have several. In rev-vdW-DF2 the change between 92 like pairs was off by 14 kJ/mol (81% of its mean size), with the right sign in 40 of the 53 changes of 10 kJ/mol or more.", "On 29, the kelvins at which a measured pressure is reached were off by 8%, 12%, 8% and 12%, in that order of methods, and the pressures by a mean 1.0, 1.6, 1.0 and 1.7 powers of ten. For the 16 metal-organics, hypothetical packings included, log10 of the calculated pressure over the measured one averaged +1.2, +1.9, +0.1 and +2.4, and 9 M(acac)3's entropies of sublimation were 12 to 20% too high, which r²SCAN+rVV10's high enthalpies offset.", "Hypothetical packings were off by 24% in 25 enthalpies and 15% in 6 temperatures, in rev-vdW-DF2. The worst temperature, ZrBr4's, was off by -44%.", "A second DFT program, our DFT code, repeated 44 early crystals' static energies on the same structures. It differed by a mean 1.5% in r²SCAN+rVV10, but was always lower in rev-vdW-DF2: by 4 to 7% for compounds with carbon, and by up to 18% for halides.", "In small crystals, 680 eV (six tested) or finer grids (five) moved the static energies by 0.6% at most. Another 3 Å on the least vacuum and the mesh's least repeat (eleven) moved them by up to 0.3%, or 2% in SbI3. A larger cell for the vibrations moved six crystals' entropies by up to 1.6%, and their lowest optical modes by up to 7%, but in 39 whose first cell had forces of over 0.04 eV/Å it moved the entropy by up to 6%, and in 17 of those a low mode by 10 to 58%. ", "For a random 30 early molecules of over 35 atoms, a longer search of the gas's shapes, from another seed, gained at most 0.6 kJ/mol (0.3% of the static energy). "], "spin": {"net_unpaired_electrons": "0", "about": "No other spin of the crystal's own molecule was calculated."}, "sublimation": [{"change": "Mn(C5H5)(C3H4)(CO)2, crystal → Mn(C5H5)(C3H4)(CO)2, gas", "static_energy_kJ_per_mol": {"rev-vdW-DF2": 90.6, "r²SCAN-D4": 84.1, "r²SCAN+rVV10": 95.6, "PBE0-D4": 79.8, "range": "15.8 kJ/mol, 18% of their mean size"}, "enthalpy_at_298_K_kJ_per_mol_guessed_as_2RT_less": {"rev-vdW-DF2": 85.6, "r²SCAN-D4": 79.2, "r²SCAN+rVV10": 90.6, "PBE0-D4": 74.9, "range": "15.7 kJ/mol, 19% of their mean size"}}], "parts_of_the_first_static_energy_kJ_per_mol": {"parting_the_rigid_molecules_in_rev-vdW-DF2": 92.1, "their_relaxing_in_the_gas_in_rev-vdW-DF2": -1.5, "the_D4_term_of_r²SCAN-D4": 48.7, "the_D4_term_of_PBE0-D4": 82.4}, "in_rev-vdW-DF2": {"mean_bonds_Å": {"measured": {"Mn–C": 2.05}, "relaxed_crystal": {"Mn–C": 2.046}, "gas": {"Mn–C": 2.045}}, "crystal": {"density_g_per_cm3": 1.623, "short_contacts_between_molecules_Å": {"C···H": 2.66, "O···H": 2.41, "H···H": 2.2, "Mn···C": 4.25}, "space_group": "P2_1/c", "hall_symbol": "-P 2ybc", "cell_Å_and_degrees": [10.368, 7.276, 24.371, 90.0, 105.798, 90.0], "fractional_sites": "Mn 0.4175 0.3006 0.6129; Mn 0.9140 0.7975 0.6168; O 0.4169 0.6286 0.5423; O 0.1253 0.2884 0.5655; O 0.8313 0.0707 0.5251; O 0.9395 0.0961 0.6998; C 0.4182 0.4982 0.5708; C 0.2420 0.2943 0.5848; C 0.2777 0.3132 0.7116; C 0.3609 0.3748 0.6830; C 0.4581 0.5018 0.6786; C 0.5273 0.0843 0.6652; C 0.4304 0.0091 0.6172; C 0.6189 0.1926 0.6445; C 0.4622 0.0715 0.5667; C 0.5787 0.1847 0.5838; C 0.8666 0.9617 0.5616; C 0.9292 0.9775 0.6661; C 0.1989 0.8100 0.7021; C 0.1152 0.8069 0.6501; C 0.0950 0.7990 0.5913; C 0.7439 0.6334 0.5740; C 0.8620 0.5259 0.5803; C 0.7349 0.6844 0.6293; C 0.9270 0.5107 0.6398; C 0.8488 0.6078 0.6702; H 0.2706 0.3818 0.7508; H 0.2132 0.1937 0.6974; H 0.4298 0.6430 0.6651; H 0.5617 0.4883 0.7052; H 0.5289 0.0658 0.7097; H 0.3457 0.9224 0.6183; H 0.7040 0.2696 0.6701; H 0.4066 0.0370 0.5233; H 0.6275 0.2547 0.5555; H 0.1626 0.8142 0.7401; H 0.3078 0.8034 0.7087; H 0.1055 0.6679 0.5708; H 0.1103 0.9199 0.5672; H 0.6729 0.6714 0.5338; H 0.8973 0.4671 0.5460; H 0.6560 0.7676 0.6385; H 0.0216 0.4410 0.6587; H 0.8734 0.6229 0.7163"}, "gas": {"Mn(C5H5)(C3H4)(CO)2": {"search": "The learned potential OrbMol-v2 relaxed 32 shaken starts, with any groups turned, and no other isomer tried. DFT relaxed the shape that it has in the crystal's start, and the potential's lowest. They ended within 0.3 kJ/mol. One ring was then turned halfway to its next atom and it was relaxed again, which gained under 0.3 kJ/mol, if anything.", "ligand_atoms_at_bonding_distance": "Mn has 9 C", "dipole_D": 3.68, "structure_Å": "Mn -0.085 0.059 0.082; O 2.234 1.377 -1.140; O 0.225 1.759 2.462; C 1.323 0.848 -0.632; C 0.115 1.080 1.516; C 2.049 -2.104 -0.672; C 1.239 -1.464 0.159; C 0.700 -1.375 1.439; C -1.313 -1.265 -1.094; C -2.025 -0.913 0.089; C -1.037 -0.068 -1.816; C -2.186 0.502 0.101; C -1.577 1.032 -1.075; H 2.195 -1.786 -1.707; H 2.612 -2.981 -0.337; H -0.082 -2.074 1.754; H 1.306 -0.986 2.263; H -1.008 -2.267 -1.382; H -2.369 -1.599 0.859; H -0.505 -0.002 -2.762; H -2.677 1.080 0.881; H -1.532 2.081 -1.358"}}}, "run_times": ["r²SCAN single point on a molecule, to choose its spin, in VASP (22 atoms): 52 s on 16 vCPUs (AMD EPYC).", "rev-vdW-DF2 relaxation of a crystal and its cell in VASP (176 atoms): 6,565 s on 16 vCPUs (AMD EPYC).", "single points on a crystal, up to r²SCAN+rVV10, in VASP (176 atoms): 964 s on 16 vCPUs (AMD EPYC).", "single points on a crystal, up to PBE0, in VASP (176 atoms): 6,886 s on 32 vCPUs (AMD EPYC).", "rev-vdW-DF2 single point on a molecule in its crystal's shape, in VASP, 2 runs (22 atoms): 109 to 131 s each on 16 vCPUs (AMD EPYC, Intel Xeon).", "a search of a molecule's shapes, with the learned potential OrbMol-v2 (22 atoms): 58 s on 8 vCPUs (Intel Xeon).", "rev-vdW-DF2 relaxation of a molecule in VASP, 3 runs (22 atoms): 988 to 1,420 s each on 16 vCPUs (AMD EPYC).", "single points on a molecule, up to r²SCAN+rVV10, in VASP (22 atoms): 345 s on 16 vCPUs (AMD EPYC).", "single points on a molecule, up to PBE0, in VASP (22 atoms): 171 s on 16 vCPUs (AMD EPYC)."]}